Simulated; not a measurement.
{"formula": "HfTcSn", "space_group": "I4/mmm", "property": "electric field gradients and quadrupole couplings", "method": {"name": "r²SCAN", "program": "dft", "known_error": "In our tests on 74 crystals, 83 quadrupole couplings of various elements lay typically 10% from the measured ones, and within 25% four times in five, though small ones can be far off."}, "notes": ["The gradients are for atoms at rest. Vzz is the tensor's principal value of largest size. A coupling is the size of eQVzz/h, for the isotope's tabulated quadrupole moment Q (Stone, IAEA, INDC(NDS)-0833, 2021).", "Spin–orbit coupling is left out, which can move the gradients at and beside Hf and Sn. In our tests it moved some heavy elements' by next to nothing, and Bi's in Bi₂Se₃ by over half."], "caution": "Some of these results are doubtful; see the notes after them.", "values": {"sites": {"Hf": {"Vzz_1e21_V_per_m2": -9.23, "asymmetry": 0.0, "Vzz_axis": "along c", "isotope": "177Hf", "quadrupole_coupling_size_MHz": 752, "highest_NQR_line_MHz": 161}, "Tc": {"Vzz_1e21_V_per_m2": 8.27, "asymmetry": 0.94, "isotope": "99Tc", "quadrupole_coupling_size_MHz": 25.8, "highest_NQR_line_MHz": 3.97}, "Sn": {"Vzz_1e21_V_per_m2": -4.65, "asymmetry": 0.0}}}, "structure": {"cell": {"a": 4.336, "c": 13.133}, "sites": [["Hf", "4e", 0, 0, 0.1288], ["Tc", "4c", 0, 0.5, 0], ["Sn", "4e", 0, 0, 0.3645]], "relaxed_in": "r²SCAN", "starting_structure": "a guess, made by putting other elements into another crystal's structure, and relaxing or resizing it with learned potentials"}, "ground_state": {"method": "r²SCAN", "program": "dft", "energy_above_hull_meV_per_atom": 0, "magnetic_order": "none"}, "notes_on_the_results": {"notes": ["At Tc and Sn, a coarser mesh of k-points may change the gradient by up to a quarter, or by 0.04 × 10²¹ V/m² where it is small.", "Where the asymmetry is near 1, Vzz's sign and axis say little."]}, "run_times": {"this_property": ["r²SCAN single point with electric field gradients (6 atoms, 3,200 k-points): 9 s on 16 vCPUs (AMD EPYC).", "r²SCAN single point with electric field gradients (6 atoms, 1,728 k-points): 39 s on 4 vCPUs (Intel Xeon).", "Together these used 5.0 vCPU-minutes."]}}